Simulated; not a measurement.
{"series": "Mo(C6H6)2* → Mo(C6H6)* + C6H6* (C6H6 is benzene, C6H6) on Mo(110)", "what_changes": "the layer that covers the face", "about": "These values are gathered from the members' own records, and the series may have further members that aren't given here. A pair of members is compared in the methods that have both. The methods disagree on it if two put it in opposite orders, each by more than any stated margin, and it's otherwise too close to tell if one is within that margin. Signs are counted likewise. A percentage is null where the mean size is within the margin. Agreement between methods doesn't show that they're right.", "quantities": [{"quantity": "the top above the free molecule, in eV", "methods_and_checks": ["Plane-wave PAW DFT. rev-vdW-DF2 made the structures and vibrations, from starts that learned potentials proposed, and r²SCAN+rVV10, optB88-vdW and RPBE are single points on those structures. optB88-vdW is close kin to rev-vdW-DF2, so their agreement shows little. RPBE has no dispersion, so it binds large fragments too weakly, to the slab and to each other. A star marks what is adsorbed. Energies are electronic, with no zero-point energy unless they say so. PET-MAD ran with D3 dispersion. A covered cell keeps its whole layer, and no barrier to getting through that is counted. Against 15 barriers of small molecules on Ru, Rh, Ir and NiAl, derived from measurements (three are those of functionals that match molecular beams, one of them RPBE), the mean absolute error was 0.41 eV (46% of the mean size) in rev-vdW-DF2, 0.50 (55%) in r²SCAN+rVV10, 0.35 (39%) in optB88-vdW and 0.16 (18%) in RPBE. On average rev-vdW-DF2 put the 7 from the gas 0.56 eV (77%) too low, the 5 splittings on the surface 0.29 eV (31%) too low and the 3 recombinations 0.28 eV (22%) too high. In rev-vdW-DF2, 29 differences between them of over 0.2 eV (0.87 on average) were 58% off, and 86% had the right sign. So rev-vdW-DF2 missed our pass mark (0.2 eV and 25%, with differences under 50% off and 85% right in sign). RPBE met it. Trends between faces are barely tested. No measured case had a halogen, a precursor or a large ligand, or was on Mo or a silicide. That check is of clean faces. Among spectators only two values were checked, water's binding among O on Ru and CO's barrier to burning among O on Rh (with 0.44 of a layer, against the measured 0.5), and the mean absolute error was 0.18 eV (20% of the mean size) in rev-vdW-DF2, 0.33 (37%) in r²SCAN+rVV10, 0.18 (21%) in optB88-vdW and 0.27 (30%) in RPBE. These are too few for a pass."], "members": [{"member": "C6H6*, 3 in the cell, or 1.7 a nm² (C6H6 is benzene, C6H6)", "note": "Its own record lists doubts.", "rev-vdW-DF2": -2.04, "r²SCAN+rVV10": -2.39, "optB88-vdW": -1.95, "RPBE": 1.26}, {"member": "NH*, 8 in the cell, or 4.6 a nm²", "note": "The saddle's mode hardly changes the reacting Mo–C distance, so it's mainly another motion, such as a turn, a slide or an approach to the slab. Its own record lists doubts.", "rev-vdW-DF2": -0.26, "r²SCAN+rVV10": -0.4, "optB88-vdW": -0.22, "RPBE": 1.78}, {"member": "NH*, 16 in the cell, or 9.1 a nm²", "note": "The reactants are still whole on both sides of this saddle, so it only changes how they're bound. Its own record lists doubts. ", "r²SCAN+rVV10": -0.47, "optB88-vdW": -0.05, "RPBE": 2.13}, {"member": "H*, 20 in the cell, or 11.4 a nm²", "note": "The reactants are still whole on both sides of this saddle, so it only changes how they're bound. Its own record lists doubts.", "r²SCAN+rVV10": -0.75, "optB88-vdW": -0.43, "RPBE": 1.54}]}]}